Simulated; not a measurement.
{"title": "On amorphous HfO₂ with 6.7 F per nm², one Hf atom takes 1 TMEDA", "sort": "ligand addition", "process": "A model of a step in thermal atomic layer etching. Materials and reagents are varied systematically, so this pair needn't be a known or workable etch.", "surface": "amorphous HfO₂ with 6.7 F per nm². The reacting atom is one of the top Hf atoms, chosen for its bonds to F. As prepared it has 5 F and 1 O as neighbours, of which 1 F is terminal. But the starting surface here is a rebuilt form that a search found, 0.21 eV below the prepared one in r²SCAN+rVV10, in which the Hf atom has 5 F and 1 O as neighbours. An O and an F beside that atom have traded sites.", "notation": "Each energy is that of its equation's right side less the left, so it's negative where energy is released. What isn't in square brackets is a gas. TMEDA is tetramethylethylenediamine.", "series": [{"series": "On fluorides and fluorinated surfaces, a metal atom takes 1 TMEDA", "what_changes": "the surface", "here": "amorphous HfO₂ with 6.7 F per nm²"}, {"series": "On surfaces of HfO₂ that end in a halide, a metal atom takes 1 TMEDA", "what_changes": "the face or the site", "here": "amorphous HfO₂ with 6.7 F per nm²"}, {"series": "On amorphous HfO₂ with 6.7 F per nm², one Hf atom takes 1 of a neutral base", "what_changes": "the ligand", "here": "TMEDA"}], "method": {"slab": "The slab was cut from a glass that the learned potential PET-MAD-S 1.6 quenched from the melt, and that r²SCAN+rVV10 relaxed to zero stress. Its lower part is held, and carries three split water molecules. That potential placed the water, and annealed the slab, and r²SCAN+rVV10 then chose among several forms. The top's F atoms took the places of the hydroxyls from four split water molecules. For this record DFT relaxed all but the 49 held atoms of the slab's 97 (Hf₂₈H₆O₅₅F₈), in a periodic cell of 11.05 by 10.82 Å at 92° (1.19 nm²) that is 32.5 Å high.", "dft": "Plane-wave PAW DFT in our DFT code, with a cutoff of 570 eV (around which the plane waves fade out), the Γ point alone, Gaussian smearing of 0.02 eV and a dipole correction. Each gas is one molecule in a box, at the same cutoff. Structures were converged on r²SCAN+rVV10's own forces, to 0.03 eV/Å unless a doubt says otherwise, by our optimiser, in which a learned potential only chooses the next point. Each energy is then a single point with a search for lower electronic states, magnetic ones included. The values in HSE06-D3(BJ), rev-vdW-DF2, RPBE and ωB97M-V are such single points on r²SCAN+rVV10's structures, and not those methods' own minima or saddles. RPBE has no dispersion term, so can put a state that dispersion binds, as it does a large adsorbed molecule, far too high. The values on a finer k-mesh are single points on the same structures.", "search": "Each changed surface was searched with the potential PET-MAD-S 1.6, learned from r²SCAN without spin, with D3(BJ) added, in 192 to 528 relaxations from random starts, short hot dynamics, ligands placed anew and hops of anions. Only forms in which every ligand is whole and bonded to the reacting atom, and no other metal atom has moved by over 1.6 Å, were counted. Those counts include a deeper search, from new starts and with more moves of anions, for the surface without its Hf atom and 4 F. The vacancy was also searched without the limit on moves, which gained 0.1 eV at most. More starts were then made from these states' forms and their relatives' (with other ligands, or more or fewer, on this slab or a like one), and most were first relaxed and ranked with a second learned potential. Such a start led DFT to the given form of [the starting surface]. This record's counts and times leave out that ranking, and the starts that weren't kept. Molecules' shapes and spins were searched with the learned potential OrbMol-v2. DFT relaxed the lowest one or few of each, and its own lowest is given. A lower form may exist."}, "known_errors": ["This sort of step hasn't been checked against measurements on surfaces.", "A search with twice the effort and another seed led DFT to a form of one of the changed surfaces over 0.1 eV lower in 11 of 46 repeated cases (by up to 1.33 eV). Those repeats were made without any deeper search. On halides, slabs with 1.5 to 2.1 times the atoms changed 12 cases' energies by 0.076 eV on average (2.1% of their mean size), and by at most 0.22. VASP, on the same structures and where it found the same total moments, changed 26 cases' energies by 0.035 eV on average (1.3% of their mean size), and by at most 0.18. A finer k-mesh changed 24 cases' energies by 0.007 eV on average (0.2% of their mean size), and by at most 0.08.", "With two or more ligands on the atom, one search alone can miss a far lower form. ", "Molecules and crystals passed our check of the changes between like cases, against measured or tabulated enthalpies, which include the vibrations that these energies lack. r²SCAN+rVV10's mean errors, with their shares of the enthalpies' mean size, were 0.17 eV (5%) for 19 sublimations of halides, 0.10 eV (9%) for 13 gaseous dimers and adducts, 0.31 eV (33%) for 9 gas reactions that each exchange two to four F for Cl (half of it from InF₃ alone) and 0.33 eV (35%) for 4 reactions that form gaseous acetylacetonates. In the first two groups its values mostly lie above the enthalpies. On r²SCAN+rVV10's structures the four shares were 4, 8, 50 and 52% in HSE06-D3(BJ); 11, 10, 39 and 46% in rev-vdW-DF2; 43, 42, 41 and 53% in RPBE; 4, 5, 35 and 24% in ωB97M-V.", "Energies are electronic ones, extrapolated to no smearing, with no zero-point, thermal or entropy terms and no spin–orbit coupling. They hold for this slab and coverage, and the slab's size wasn't varied for this case.", "These are differences between minima. No barrier was calculated, nor any decomposition of the ligands, and each gas is the one written molecule, though some would condense or form larger ones."], "doubts": ["This is one patch of 1.2 nm² of one glass, whose sites differ from each other and from other patches'."], "values": [{"quantity": "energy to take up the last ligand", "definition": "[the starting surface] + TMEDA → [the surface with 1 TMEDA on its Hf atom]", "eV": {"r²SCAN+rVV10": -1.95, "HSE06-D3(BJ)": -1.77, "rev-vdW-DF2": -1.56, "RPBE": 0.31, "ωB97M-V": -2.0, "r²SCAN+rVV10 on a finer k-mesh": -1.95}, "agreement": "The 4 methods with dispersion agree on the sign, and span 0.44 eV, or 23% of r²SCAN+rVV10's value. RPBE, without dispersion, has the opposite sign to r²SCAN+rVV10."}, {"quantity": "energy for the atom to leave with its ligands", "definition": "[the surface with 1 TMEDA on its Hf atom] → [the surface without its Hf atom and 4 F] + HfF₄(TMEDA)", "eV": {"r²SCAN+rVV10": 4.32, "HSE06-D3(BJ)": 4.12, "rev-vdW-DF2": 3.34, "RPBE": 0.67, "ωB97M-V": 4.46, "r²SCAN+rVV10 on a finer k-mesh": 4.31}, "agreement": "The 4 methods with dispersion agree on the sign, and span 1.12 eV, or 26% of r²SCAN+rVV10's value. RPBE, without dispersion, has the same sign as r²SCAN+rVV10."}, {"quantity": "energy for the atom to leave as its plain halide", "definition": "[the starting surface] → [the surface without its Hf atom and 4 F] + HfF₄", "eV": {"r²SCAN+rVV10": 4.53, "HSE06-D3(BJ)": 4.27, "rev-vdW-DF2": 3.63, "RPBE": 1.97, "ωB97M-V": 4.66, "r²SCAN+rVV10 on a finer k-mesh": 4.53}, "agreement": "The 4 methods with dispersion agree on the sign, and span 1.03 eV, or 23% of r²SCAN+rVV10's value. RPBE, without dispersion, has the same sign as r²SCAN+rVV10."}, {"quantity": "energy of the whole removal from this site", "definition": "[the starting surface] + TMEDA → [the surface without its Hf atom and 4 F] + HfF₄(TMEDA)", "eV": {"r²SCAN+rVV10": 2.37, "HSE06-D3(BJ)": 2.34, "rev-vdW-DF2": 1.79, "RPBE": 0.98, "ωB97M-V": 2.47, "r²SCAN+rVV10 on a finer k-mesh": 2.37}, "agreement": "The 4 methods with dispersion agree on the sign, and span 0.68 eV, or 29% of r²SCAN+rVV10's value. RPBE, without dispersion, has the same sign as r²SCAN+rVV10."}], "notes": ["In the search for the surface with 1 TMEDA on its Hf atom, the learned potential met a form 0.33 eV below its own lowest, in which a ligand was no longer bonded to the reacting atom, and which DFT didn't calculate. That form was passed over, so the state may be metastable.", "With 1 TMEDA, 1 of the surface's own O has changed site. That state's energy includes this, on which the methods can differ much.", "Around the vacancy, 1 of the surface's own O has changed site. That state's energy includes this, on which the methods can differ much."], "states": {"about": "All of these are r²SCAN+rVV10's, unless a key names another method. An atom's number is its place in the cell, and a bonded neighbour is any atom within about 1.3 times the sum of the covalent radii. A slab's gap and edges are those of the whole thin slab at its k-points, surface states and underside included, so they aren't the material's own. Where a molecule has no bound empty level, its LUMO is a state of its box. The dipole is the whole cell's, and is positive where its positive end is on top. Numbers differ from state to state. Positions are those of the reacting atom, its ligands and their bonded neighbours, or of the atoms around a vacancy, with the vacuum along +z.", "each": [{"state": "the starting surface", "formula": "Hf₂₈H₆O₅₅F₈", "other_starts_relaxed_by_dft_lie_higher_by_eV": [0.21], "bonded_neighbours_Å": {"Hf55": "F97 1.88, F72 2.07, F94 2.12, F96 2.16, F95 2.20, O81 1.94"}, "bonds_that_tie_it_to_the_surface_Å": {"Hf55": [1.94, 2.07, 2.12, 2.16, 2.2]}, "bader_charges_e": {"Hf55": 2.83}, "gap_eV": {"r²SCAN+rVV10": 4.42, "HSE06-D3(BJ)": 5.53}, "band_edges_from_the_vacuum_eV": {"r²SCAN+rVV10": {"highest_filled": -7.47, "lowest_empty": -3.05}, "HSE06-D3(BJ)": {"highest_filled": -8.19, "lowest_empty": -2.66}}, "dipole_e_Å": -0.63, "positions_Å": "Hf55 4.42 5.08 17.03; F72 5.22 3.18 17.17; O81 6.02 6.02 16.47; F94 3.00 6.65 17.15; F95 2.74 3.65 16.98; F96 3.51 5.46 15.11; F97 4.49 5.29 18.90"}, {"state": "the surface with 1 TMEDA on its Hf atom", "formula": "Hf₂₈C₆H₂₂N₂O₅₅F₈", "other_starts_relaxed_by_dft_lie_higher_by_eV": [0.08, 0.37, 0.49], "bonded_neighbours_Å": {"Hf55": "O81 1.92, F72 1.99, F96 2.07, F94 2.14, F70 2.14, N103 2.38, N98 2.57"}, "bonds_that_tie_it_to_the_surface_Å": {"Hf55": [1.92, 1.99, 2.07, 2.14, 2.14]}, "ligands'_bonds_to_metal_atoms_Å": ["TMEDA: N98–Hf55 2.57, N103–Hf55 2.38"], "rise_from_its_starting_place_Å": -0.16, "bader_charges_e": {"Hf55": 2.73, "N98": -1.07, "N103": -1.1, "sum over the ligands": 0.23}, "gap_eV": {"r²SCAN+rVV10": 4.42, "HSE06-D3(BJ)": 5.51}, "band_edges_from_the_vacuum_eV": {"r²SCAN+rVV10": {"highest_filled": -5.34, "lowest_empty": -0.92}, "HSE06-D3(BJ)": {"highest_filled": -6.03, "lowest_empty": -0.52}}, "dipole_e_Å": 0.83, "positions_Å": "Hf55 4.62 5.76 16.88; F70 6.75 5.55 16.86; F72 5.00 3.80 16.84; O81 3.43 5.45 15.40; F94 2.91 6.99 17.26; F96 5.51 7.22 15.71; N98 5.47 7.61 18.45; C99 4.74 8.87 18.17; C100 6.91 7.91 18.33; C101 5.21 7.18 19.84; C102 3.93 6.41 19.94; N103 3.95 5.19 19.09; C104 4.92 4.20 19.63; C105 2.59 4.59 19.14; H106 3.69 8.77 18.42; H107 4.82 9.10 17.11; H108 5.18 9.70 18.73; H109 7.50 7.02 18.51; H110 7.19 8.70 19.04; H111 7.11 8.33 17.34; H112 6.05 6.57 20.17; H113 5.18 8.06 20.50; H114 3.74 6.11 20.98; H115 3.09 7.02 19.61; H116 4.80 3.25 19.11; H117 4.75 4.07 20.71; H118 5.94 4.54 19.47; H119 2.59 3.66 18.59; H120 1.88 5.29 18.70; H121 2.32 4.41 20.19"}, {"state": "TMEDA", "formula": "C₆H₁₆N₂", "bader_charges_e": {"N6": -1.03}}, {"state": "the surface without its Hf atom and 4 F", "formula": "Hf₂₇H₆O₅₅F₄", "other_starts_relaxed_by_dft_lie_higher_by_eV": [0.21, 0.35, 0.42], "bonded_neighbours_Å": {"F92": "Hf82 1.91", "Hf82": "F92 1.91, O81 1.96, O67 1.99, O76 2.11, O54 2.18", "Hf77": "O23 2.00, O51 2.01, O73 2.07, O76 2.15, O53 2.24, O64 2.26", "Hf72": "O23 1.98, O57 1.99, O51 2.07, O65 2.08, F80 2.23, F75 2.34", "Hf70": "F69 1.89, O55 2.01, O78 2.05, O60 2.07, O66 2.11", "Hf24": "O44 2.00, O64 2.01, O25 2.02, O51 2.08, O10 2.11, O79 2.23", "O79": "Hf48 1.99, Hf38 2.20, Hf24 2.23", "Hf38": "O34 1.99, O29 2.05, O10 2.09, O55 2.13, O79 2.20, O83 2.29, O44 2.34"}, "gap_eV": {"r²SCAN+rVV10": 4.35, "HSE06-D3(BJ)": 5.45}, "dipole_e_Å": -0.44, "positions_Å": "Hf24 4.00 3.95 12.77; Hf38 6.21 5.76 11.69; Hf70 7.59 6.55 15.21; Hf72 4.60 1.57 15.97; Hf77 2.01 3.12 15.26; O79 4.14 6.14 12.36; Hf82 1.89 7.03 15.51; F92 3.17 6.84 16.91"}, {"state": "HfF₄(TMEDA)", "formula": "HfC₆H₁₆N₂F₄", "bonded_neighbours_Å": {"Hf1": "F4 1.92, F5 1.92, F3 1.96, F2 1.96, N11 2.43, N6 2.43"}, "bader_charges_e": {"Hf1": 2.78, "F2": -0.75, "F3": -0.75, "F4": -0.73, "F5": -0.73, "N6": -1.08, "N11": -1.08}, "homo_lumo_gap_eV": {"r²SCAN+rVV10": 6.84, "HSE06-D3(BJ)": 7.27}, "positions_Å": "Hf1 10.24 7.37 10.01; F2 8.82 6.37 9.11; F3 11.06 9.00 10.69; F4 10.24 6.36 11.64; F5 11.71 6.80 8.91; N6 9.62 8.89 8.21; C7 10.57 10.01 8.09; C8 9.60 8.16 6.93; C9 8.26 9.38 8.53; C10 8.13 9.75 9.99; N11 8.31 8.57 10.87; C12 7.10 7.73 10.89; C13 8.59 9.02 12.25; H14 11.57 9.61 7.93; H15 10.29 10.65 7.25; H16 10.60 10.59 9.01; H17 10.61 7.80 6.71; H18 9.28 8.83 6.12; H19 8.93 7.31 7.01; H20 7.57 8.58 8.27; H21 8.02 10.25 7.90; H22 7.14 10.20 10.17; H23 8.89 10.48 10.27; H24 7.29 6.85 11.50; H25 6.26 8.29 11.33; H26 6.85 7.40 9.89; H27 7.74 9.61 12.63; H28 8.73 8.15 12.88; H29 9.49 9.62 12.26"}, {"state": "HfF₄", "formula": "HfF₄", "bonded_neighbours_Å": {"Hf1": "F5 1.89, F2 1.89, F4 1.89, F3 1.89"}, "bader_charges_e": {"Hf1": 2.78, "F5": -0.69}}]}, "run_times": ["r²SCAN+rVV10 relaxation in our DFT code, with the learned potential PET-MAD choosing the steps, 16 runs (92 to 121 atoms): 44 to 176 s each on 16 vCPUs (AMD EPYC, AMD EPYC 9755, Intel Xeon).", "r²SCAN+rVV10 single point in our DFT code, with a search for lower electronic states, 20 runs (92 to 121 atoms): 86 to 1,033 s each on 16 vCPUs (AMD EPYC, AMD EPYC 9755, Intel Xeon).", "search for low forms with the learned potential PET-MAD and D3(BJ), 4 runs (92 to 121 atoms): 970 to 3,118 s each on 16 vCPUs (AMD EPYC, Intel Xeon).", "search for low forms with the learned potential PET-MAD and D3(BJ), 2 runs (92 to 97 atoms): 1,340 to 1,864 s each on 32 vCPUs (AMD EPYC, Intel Xeon).", "rev-vdW-DF2 single point in our DFT code, with a search for lower electronic states, 4 runs (92 to 121 atoms): 72 to 135 s each on 16 vCPUs (AMD EPYC, AMD EPYC 9755, Intel Xeon 6975P-C).", "RPBE single point in our DFT code, with a search for lower electronic states, 4 runs (92 to 121 atoms): 41 to 106 s each on 16 vCPUs (AMD EPYC, AMD EPYC 9755, Intel Xeon 6975P-C).", "HSE06-D3(BJ) single point in our DFT code, with a search for lower electronic states (97 atoms): 20 s on one H100.", "ωB97M-V single point in our DFT code, with a search for lower electronic states (97 atoms): 52 s on one H100.", "HSE06-D3(BJ) single point in our DFT code, with a search for lower electronic states, 2 runs (92 to 121 atoms): 20 to 26 s each on one H200.", "ωB97M-V single point in our DFT code, with a search for lower electronic states, 2 runs (92 to 121 atoms): 46 to 53 s each on one H200.", "search for a molecule's low forms with the learned potential OrbMol-v2, 3 runs (5 to 29 atoms): 16 to 88 s each on 8 vCPUs (AMD EPYC, Intel Xeon).", "r²SCAN+rVV10 relaxation of a molecule in our DFT code, with the learned potential OrbMol-v2 choosing the steps, 3 runs (5 to 29 atoms): 21 to 119 s each on 16 vCPUs (AMD EPYC, Intel Xeon).", "r²SCAN+rVV10 single point of a molecule in our DFT code, with a search for lower electronic states, 4 runs (5 to 24 atoms): 38 to 98 s each on 8 vCPUs (AMD EPYC).", "rev-vdW-DF2 single point of a molecule in our DFT code, with a search for lower electronic states, 2 runs (5 to 24 atoms): 22 to 32 s each on 8 vCPUs (AMD EPYC).", "RPBE single point of a molecule in our DFT code, with a search for lower electronic states, 2 runs (5 to 24 atoms): 11 to 18 s each on 8 vCPUs (AMD EPYC).", "HSE06-D3(BJ) single point of a molecule in our DFT code, with a search for lower electronic states, 3 runs (5 to 29 atoms): 11 to 15 s each on one H200.", "ωB97M-V single point of a molecule in our DFT code, with a search for lower electronic states, 2 runs (24 to 29 atoms): 26 to 27 s each on one H200.", "r²SCAN+rVV10 single point of a molecule in our DFT code, with a search for lower electronic states, 2 runs (29 atoms): 56 to 94 s each on 16 vCPUs (AMD EPYC).", "rev-vdW-DF2 single point of a molecule in our DFT code, with a search for lower electronic states (29 atoms): 30 s on 16 vCPUs (AMD EPYC).", "RPBE single point of a molecule in our DFT code, with a search for lower electronic states (29 atoms): 33 s on 16 vCPUs (Intel Xeon).", "ωB97M-V single point of a molecule in our DFT code, with a search for lower electronic states (5 atoms): 17 s on one H100.", "HSE06-D3(BJ) single point in our DFT code, with a search for lower electronic states (92 atoms): 822 s on 16 vCPUs (AMD EPYC 9755).", "ωB97M-V single point in our DFT code, with a search for lower electronic states (92 atoms): 2,588 s on 16 vCPUs (AMD EPYC)."]}